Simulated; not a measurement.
{"material": "amorphous SiO₂/largely crystalline HfO₂ with an oxide layer of 50% Lu and 50% Sc", "family": "dipole layers between amorphous silica and largely crystalline hafnia", "design": {"dopant": "Sc", "codopant": "Lu", "share": 50}, "added_cations_1e14_per_cm2": {"Lu": 3.63, "Sc": 3.63}, "method": "Learned potentials made this structure. NEP89 quenched the two films, and PET-MAD relaxed them, and then, with every mass set to 25 u, melted the middle of the stack at 5000 K, held it at 3200 K for 4.5 ps, cooled it to 1400 K in 9 ps and then to 100 K, and relaxed it. r²SCAN at 500 eV (PAW, Γ point, dipole correction) then relaxed it for up to 12 steps, towards 0.12 eV/Å. Atoms tagged 0 stayed where the potentials put them, and those tagged 2 moved as one body. The undoped stacks' and crystalline oxides' values were calculated beforehand in the DFT code, with the same PAW files. A threshold shift is the vacuum step of a blank, which is the same stack with a layer of HfO₂, less this stack's.", "check_against_measurements": "This method missed its check: for six elements, differences between mean shifts were 0.32 V off, where 0.25 was allowed and predicting no change gives 0.44. That supports a large change's direction, and not its size. The other quantities are unchecked. No measured shift was compared for Lu. Measured with Sc alone, in other stacks: −0.05 V for a whole film of its oxide, with fixed charge taken out (Adachi et al., ECS Transactions 11(4), 157, 2007).", "limits": "There is no silicon channel, gate metal or fixed charge, and the layer was put at the interface by hand. The potentials have no explicit long-range electrostatics. PET-MAD's energies favour large dipoles more than r²SCAN's do, so it probably exaggerates differences between layers. The slab's free faces can set its gap. The melt's height is fixed by an assumed volume for each oxide, which the added thickness mostly repeats.", "note": "This is one small glass. Its step scatters from glass to glass by 0.6 to 1.2 V, depending on the layer, so only the mean of many is a prediction. A state's shares are as the DFT code divides it among the atoms, and another division would give other shares.", "zero_of_the_shifts": "The blank only adds HfO₂ to HfO₂, which should shift nothing, yet its vacuum step lies 0.26 ± 0.05 V from that of the stack with no layer, for an unknown cause. So the zero of these shifts is unsure by about that much, and those from the blank were mostly more negative than the measured ones. This layer's mean shift is negative from the blank and positive from the stack with no layer, so the calculation doesn't show which way it moves a threshold.", "threshold_shift_of_all_cells_V": {"mean": -0.151, "standard_error": 0.079, "cells": 128, "mean_from_the_stack_with_no_layer": 0.113}, "r2SCAN": {"vacuum_step_hafnia_less_silica_eV": -0.36, "slab_gap_eV": 3.927, "highest_filled_state_shares": {"O": 0.91, "Si": 0.01, "Hf": 0.02, "Lu": 0.05, "Sc": 0.0}, "lowest_empty_state_shares": {"O": 0.65, "Si": 0.31, "Hf": 0.01, "Lu": 0.0, "Sc": 0.02}, "threshold_shift_V": -1.639, "largest_force_left_eV_per_angstrom": 0.26, "dopants": {"Lu": {"effective_coordination_number": 5.76, "oxygen_bond_angstrom": 2.209, "share_of_its_oxygens_on_Si": 0.11, "share_of_its_oxygens_on_Hf": 0.84}, "Sc": {"effective_coordination_number": 4.58, "oxygen_bond_angstrom": 2.053, "share_of_its_oxygens_on_Si": 0.36, "share_of_its_oxygens_on_Hf": 0.57}}, "Si_O_Si_bridges": 44, "oxygens_on_one_Si": 7, "O_O_bonds": 0}, "HSE06_on_that_structure": {"vacuum_step_hafnia_less_silica_eV": -0.396, "slab_gap_eV": 4.957}, "structure_from_the_learned_potentials": {"cell_angstrom": [10.5, 10.5, 29.0], "elements": "O O O O Si O O Si O O O Si O O Si O O Si O O O O O O O O O O Si O Si O Si O O Si O Si O O O O Si O Si O O Si O O Si Si Si O O Si O O O O O Si Si O Si Si O Si Si Si O O O O O O O O O O O Hf Hf O Hf Hf O O O O O O O O O O O O O Hf O Hf O Hf O O O Hf O O O O Hf O O O O O Hf O Hf O Hf Hf Hf Hf Hf Hf Hf Hf O O O Hf Hf O O Hf O O O Hf O Hf Lu O O O Lu O O O Sc Lu O Sc Lu O O Sc Sc O O O", "tags": "10111101010011110011001101001001100010001001010101010111000000010100100111211111222121211122212122222212121112221111221211211111212212222222111211111111111111111111", "positions_angstrom": [[1.379, 1.987, 9.965], [8.316, 8.392, 5.527], [5.259, 4.34, 12.035], [2.023, 0.651, 12.136], [1.727, 2.236, 11.561], [9.446, 5.015, 12.687], [6.318, 6.711, 5.349], [4.125, 3.699, 13.09], [1.421, 1.264, 5.603], [6.903, 1.382, 14.546], [6.534, 1.057, 6.028], [5.37, 5.598, 6.04], [4.493, 9.289, 10.329], [4.507, 5.207, 9.665], [9.172, 9.199, 12.806], [0.363, 2.808, 12.164], [9.181, 1.003, 5.669], [1.27, 0.757, 8.9], [8.112, 10.388, 12.826], [8.351, 2.55, 12.529], [0.269, 9.429, 5.803], [5.67, 9.144, 5.835], [8.523, 7.728, 12.232], [3.171, 7.371, 9.268], [2.613, 5.385, 7.644], [6.675, 6.353, 10.85], [7.86, 4.992, 8.205], [8.038, 2.604, 7.385], [5.233, 5.618, 11.064], [3.978, 0.631, 5.804], [2.709, 4.539, 6.259], [9.159, 6.366, 9.948], [3.569, 8.006, 10.715], [3.137, 3.019, 6.557], [5.168, 0.045, 8.101], [8.206, 8.943, 8.428], [1.405, 9.916, 9.768], [0.126, 0.5, 6.186], [1.202, 4.577, 5.667], [2.591, 0.856, 7.973], [2.871, 3.24, 12.102], [9.595, 8.329, 7.849], [6.825, 8.054, 6.11], [4.269, 6.866, 11.651], [2.78, 1.459, 6.472], [4.366, 1.495, 10.353], [8.992, 4.563, 5.865], [8.049, 7.217, 10.745], [10.44, 6.802, 5.875], [9.536, 1.228, 14.59], [10.389, 5.257, 6.348], [1.379, 9.808, 11.396], [3.793, 6.082, 8.484], [10.359, 9.599, 11.76], [9.33, 3.822, 10.24], [8.232, 1.337, 13.655], [3.939, 5.173, 5.372], [8.042, 10.459, 7.862], [7.034, 8.044, 7.739], [0.086, 0.824, 7.798], [4.993, 6.322, 7.441], [9.786, 8.22, 6.234], [7.77, 4.099, 6.855], [7.961, 8.691, 9.994], [9.235, 4.966, 9.074], [4.586, 0.212, 9.575], [6.305, 4.276, 6.197], [5.329, 0.082, 6.478], [9.45, 3.603, 11.922], [7.97, 1.132, 6.75], [10.423, 5.112, 7.982], [2.329, 8.507, 11.666], [4.518, 5.39, 18.21], [9.769, 3.55, 19.965], [5.712, 7.077, 23.597], [9.266, 6.416, 15.777], [4.586, 1.81, 18.001], [7.227, 0.069, 19.813], [4.615, 0.07, 19.98], [9.82, 7.013, 20.05], [8.474, 1.826, 21.835], [1.754, 8.823, 23.223], [4.34, 0.074, 22.124], [4.792, 0.176, 15.879], [9.588, 3.576, 22.124], [6.073, 5.445, 19.522], [5.752, 5.32, 21.641], [7.103, 5.485, 17.722], [1.204, 6.403, 14.561], [7.009, 3.584, 19.457], [8.153, 7.072, 23.65], [2.902, 0.074, 23.648], [3.225, 5.324, 21.836], [1.785, 3.673, 19.644], [0.461, 7.076, 23.595], [4.528, 3.466, 19.978], [5.712, 3.573, 23.599], [0.504, 8.822, 21.638], [2.902, 3.573, 23.651], [1.754, 5.323, 23.223], [8.153, 0.073, 23.648], [7.006, 8.822, 23.225], [3.811, 7.001, 16.14], [1.754, 1.821, 23.224], [1.802, 6.989, 19.734], [0.502, 5.324, 21.637], [9.802, 5.294, 17.952], [0.434, 8.608, 19.482], [4.562, 7.193, 19.974], [3.225, 1.825, 21.835], [8.476, 8.823, 21.834], [8.474, 5.325, 21.833], [8.044, 7.251, 17.309], [7.088, 7.252, 19.376], [4.005, 8.792, 14.188], [1.919, 1.778, 18.026], [8.153, 3.575, 23.651], [5.752, 1.816, 21.642], [3.242, 7.165, 18.312], [0.502, 1.815, 21.639], [3.369, 3.511, 18.274], [7.065, 9.162, 17.549], [7.005, 1.822, 23.226], [5.882, 8.912, 19.474], [0.532, 5.441, 16.273], [0.567, 5.338, 19.534], [0.492, 2.034, 19.493], [5.682, 2.113, 15.951], [4.339, 3.575, 22.128], [5.923, 1.794, 19.514], [2.902, 7.073, 23.649], [5.753, 8.821, 21.641], [10.093, 0.072, 19.861], [9.59, 0.074, 22.122], [7.005, 5.323, 23.226], [3.225, 8.824, 21.834], [0.462, 3.576, 23.593], [4.34, 7.076, 22.125], [5.712, 0.075, 23.597], [0.461, 0.074, 23.595], [2.216, 0.466, 15.545], [8.449, 0.039, 18.26], [6.617, 7.218, 15.84], [9.59, 7.074, 22.122], [3.245, 0.119, 17.525], [3.945, 5.046, 14.043], [7.099, 1.561, 17.654], [9.535, 8.744, 17.973], [5.414, 5.307, 16.137], [9.811, 8.623, 14.131], [9.724, 1.687, 17.821], [0.358, 3.636, 15.812], [3.13, 6.914, 14.241], [8.241, 3.603, 17.686], [6.871, 3.704, 15.99], [3.602, 0.295, 14.223], [0.472, 1.606, 15.966], [4.159, 3.562, 16.383], [4.549, 8.76, 17.89], [9.732, 6.638, 13.844], [5.244, 8.639, 15.919], [4.442, 2.354, 13.973], [1.971, 8.952, 18.193], [1.965, 5.46, 17.721]]}, "structure_after_r2SCAN": {"cell_angstrom": [10.5, 10.5, 29.0], "elements": "O O O O Si O O Si O O O Si O O Si O O Si O O O O O O O O O O Si O Si O Si O O Si O Si O O O O Si O Si O O Si O O Si Si Si O O Si O O O O O Si Si O Si Si O Si Si Si O O O O O O O O O O O Hf Hf O Hf Hf O O O O O O O O O O O O O Hf O Hf O Hf O O O Hf O O O O Hf O O O O O Hf O Hf O Hf Hf Hf Hf Hf Hf Hf Hf O O O Hf Hf O O Hf O O O Hf O Hf Lu O O O Lu O O O Sc Lu O Sc Lu O O Sc Sc O O O", "tags": "10111101010011110011001101001001100010001001010101010111000000010100100111211111222121211122212122222212121112221111221211211111212212222222111211111111111111111111", "positions_angstrom": [[1.329, 2.01, 9.909], [8.316, 8.392, 5.527], [5.278, 4.22, 11.887], [1.958, 0.648, 12.05], [1.626, 2.238, 11.499], [9.351, 4.989, 12.609], [6.318, 6.711, 5.349], [4.059, 3.621, 12.872], [1.421, 1.264, 5.603], [6.704, 1.188, 14.156], [6.534, 1.057, 6.028], [5.37, 5.598, 6.04], [4.631, 9.216, 10.323], [4.481, 5.156, 9.617], [9.048, 9.18, 12.77], [0.253, 2.744, 12.12], [9.181, 1.003, 5.669], [1.27, 0.757, 8.9], [8.096, 10.408, 12.441], [8.191, 2.56, 12.311], [0.269, 9.429, 5.803], [5.67, 9.144, 5.835], [8.45, 7.698, 12.176], [3.205, 7.391, 9.24], [2.613, 5.385, 7.644], [6.658, 6.308, 10.763], [7.86, 4.992, 8.205], [8.038, 2.604, 7.385], [5.24, 5.546, 10.994], [3.978, 0.631, 5.804], [2.709, 4.539, 6.259], [9.161, 6.368, 9.929], [3.635, 7.987, 10.689], [3.137, 3.019, 6.557], [5.168, 0.045, 8.101], [8.206, 8.943, 8.428], [1.303, 9.905, 9.754], [0.126, 0.5, 6.186], [1.202, 4.577, 5.667], [2.591, 0.856, 7.973], [2.773, 3.286, 11.893], [9.595, 8.329, 7.849], [6.825, 8.054, 6.11], [4.268, 6.789, 11.601], [2.78, 1.459, 6.472], [4.382, 1.412, 10.409], [8.992, 4.563, 5.865], [8.018, 7.194, 10.695], [10.44, 6.802, 5.875], [9.346, 1.229, 14.341], [10.389, 5.257, 6.348], [1.352, 9.758, 11.37], [3.793, 6.082, 8.484], [10.428, 9.372, 11.902], [9.328, 3.801, 10.183], [8.076, 1.3, 13.367], [3.939, 5.173, 5.372], [8.042, 10.459, 7.862], [7.034, 8.044, 7.739], [0.086, 0.824, 7.798], [4.993, 6.322, 7.441], [9.786, 8.22, 6.234], [7.77, 4.099, 6.855], [7.941, 8.681, 9.979], [9.235, 4.966, 9.074], [4.698, 0.162, 9.616], [6.305, 4.276, 6.197], [5.329, 0.082, 6.478], [9.368, 3.583, 11.852], [7.97, 1.132, 6.75], [10.423, 5.112, 7.982], [2.384, 8.513, 11.587], [4.52, 5.278, 17.756], [9.642, 3.388, 19.537], [5.585, 6.921, 23.111], [9.344, 6.226, 15.591], [4.475, 1.692, 17.566], [7.115, -0.063, 19.339], [4.467, -0.065, 19.494], [9.692, 6.793, 19.474], [8.348, 1.669, 21.348], [1.628, 8.666, 22.737], [4.214, -0.082, 21.638], [4.695, 0.063, 15.525], [9.461, 3.419, 21.638], [6.039, 5.35, 19.062], [5.626, 5.164, 21.155], [7.181, 5.376, 17.316], [1.157, 6.428, 14.179], [6.886, 3.454, 19.004], [8.027, 6.915, 23.163], [2.775, -0.083, 23.162], [3.099, 5.168, 21.349], [1.693, 3.51, 19.229], [0.334, 6.919, 23.109], [4.409, 3.323, 19.519], [5.585, 3.417, 23.112], [0.377, 8.665, 21.152], [2.775, 3.417, 23.165], [1.627, 5.167, 22.737], [8.026, -0.084, 23.161], [6.88, 8.666, 22.738], [3.763, 6.928, 15.731], [1.628, 1.665, 22.737], [1.687, 6.814, 19.244], [0.376, 5.168, 21.151], [10.016, 4.573, 17.356], [0.315, 8.437, 19.004], [4.47, 7.056, 19.515], [3.098, 1.668, 21.348], [8.35, 8.666, 21.348], [8.347, 5.168, 21.347], [7.952, 7.198, 16.861], [6.991, 7.194, 18.881], [4.06, 8.712, 13.78], [1.816, 1.64, 17.58], [8.026, 3.419, 23.165], [5.626, 1.659, 21.155], [3.174, 7.03, 17.877], [0.375, 1.658, 21.153], [3.268, 3.393, 17.836], [6.944, 9.092, 17.024], [6.878, 1.665, 22.739], [5.771, 8.814, 19.024], [0.672, 5.139, 15.774], [0.488, 5.136, 19.047], [0.368, 1.897, 19.032], [5.56, 2.002, 15.601], [4.213, 3.418, 21.641], [5.815, 1.68, 19.064], [2.775, 6.917, 23.162], [5.626, 8.665, 21.155], [9.964, -0.074, 19.389], [9.464, -0.082, 21.636], [6.878, 5.167, 22.739], [3.098, 8.667, 21.348], [0.335, 3.419, 23.107], [4.213, 6.919, 21.638], [5.586, -0.082, 23.111], [0.334, -0.083, 23.109], [2.118, 0.208, 15.147], [8.344, -0.078, 17.781], [6.578, 7.079, 15.364], [9.464, 6.918, 21.636], [3.153, -0.037, 17.136], [3.891, 4.98, 13.782], [6.987, 1.439, 17.214], [9.42, 8.639, 17.51], [5.356, 5.201, 15.697], [9.394, 8.651, 14.222], [9.63, 1.561, 17.357], [0.895, 3.419, 15.069], [3.097, 6.886, 13.862], [8.138, 3.422, 17.247], [6.775, 3.58, 15.536], [3.566, 0.176, 13.866], [0.481, 1.483, 15.56], [4.085, 3.462, 15.975], [4.457, 8.636, 17.459], [9.657, 6.662, 13.717], [5.232, 8.556, 15.526], [4.331, 2.236, 13.667], [1.873, 8.808, 17.776], [2.012, 5.284, 17.264]]}, "run_times": ["melt and quench of 2 cells with the learned potential PET-MAD, 64 runs (164 atoms): 2,068 to 5,318 s each on 4 vCPUs (AMD EPYC, Intel Xeon).", "r²SCAN relaxation, 128 runs (164 atoms): 130 to 958 s each on 16 vCPUs (AMD EPYC, Intel Xeon).", "HSE06 single point, 4 runs (164 atoms): 495 to 709 s each on 16 vCPUs (AMD EPYC)."]}